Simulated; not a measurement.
{"reaction": "ScCp2(NMe2) → ScCp2 + NMe2", "what": "Loss of NMe2 from bis(cyclopentadienyl)(dimethylamido)scandium as a radical, in the gas", "ligands": {"Cp": "cyclopentadienyl", "NMe2": "dimethylamido"}, "about": "Each species is calculated as one uncharged molecule in vacuum, in its lowest form found, whatever its form in a real solid, liquid or vapour. Molecules are chosen to fill series, and some have never been made.", "series": ["Loss of NMe2 from MCp2(NMe2) as a radical, in the gas", "Loss of X from ScCp2X as a radical, in the gas", "Loss of NMe2 from Sc(NMe2)Z2 as a radical, in the gas"], "method": {"program": "The DFT code, in Gaussian basis sets, with all electrons and scalar relativity (X2C).", "structures": "Shapes, conformers and spins were searched with the learned potential OrbMol-v2. The lowest few of each spin were then relaxed in PBE0-D3(BJ), which also gave the harmonic vibrations. That used x2c-TZVPPall on C and H, and the energies' basis on other atoms.", "energies": "Single points on those structures, each with a search for lower electronic states, in x2c-TZVPPall (quadruple zeta from K on) with added diffuse functions, and with no counterpoise correction. Open shells are unrestricted, and so is a singlet where that lowers it. Each species has the spin that is lowest in ωB97M-V, which is the main method. ωB97M(2) is a double hybrid. Its second-order term can fail badly for a partly filled d shell, above all in the first row.", "CCSD(T)": "On restricted Hartree–Fock orbitals, in x2c-TZVPPall, plus MP2's change on going to x2c-QZVPPall with added diffuse functions. Hf to Hg instead have cc-pwCVTZ-PP and cc-pwCVQZ-PP, with core potentials. The valence is correlated, with any shells just under it, and the rest is frozen. It isn't extrapolated to a complete basis.", "thermal_terms": "An ideal gas at 1 bar, of rigid rotors with PBE0-D3(BJ)'s unscaled harmonic vibrations. The entropy of modes under about 100 cm⁻¹ is damped by Grimme's formula. Only one conformer counts, so entropies and free energies of floppy molecules are rough. All the methods share these terms, and the spin–orbit shift.", "charges_and_bond_orders": "Intrinsic charges and spin populations come from the DFT code's own form of intrinsic atomic orbitals, and bond orders are Wiberg–Mayer indices in similar orbitals.", "spin_orbit_coupling": "Only degenerate radicals' first-order lowering is counted, from their PBE0 orbitals, or for a free atom from the DFT code's built-in PBE atom."}, "check_against_measurements": "This reaction counts as unchecked, as the check had too few cases like it. On 30 measured transition metals' bond enthalpies (nearly all to F, Cl or methyl, and none of them to Zr or Hf), ωB97M-V is off by a mean of 18 kJ/mol (4.8%), and passes the marks that were set beforehand.", "check_of_the_search": "Of 139 random reactions that were searched again, with 2.5 times the effort and other random starts, 0 of 263 species and 2 of 32 saddles came out over 4 kJ/mol lower. The largest fall in a barrier was 41 kJ/mol (13%). The reaction enthalpies moved by a mean of 0.1 kJ/mol (0.04%). That leaves out 1 whose repeat hadn't ended.", "doubts": ["Some of these results are doubtful; see the notes after them."], "products_less_reactants": {"enthalpy_at_298_K_kJ_per_mol": {"ωB97M-V": 310.9, "PBE0-D3(BJ)": 299.7, "r²SCAN-D4": 302.1, "ωB97M(2)": 332.5, "CCSD(T)": 338.3}, "agreement": "The 5 values agree on its sign. They span 39 kJ/mol, or 12% of ωB97M-V's.", "its_parts_kJ_per_mol": {"ωB97M-V electronic energy": 326.5, "spin–orbit shift": -0.6, "PBE0-D3(BJ) zero-point energy": -20.3, "heating to 298 K": 5.3}, "PBE0-D3(BJ)_entropy_at_298_K_J_per_mol_K": 218, "ωB97M-V_Gibbs_energy_at_1_bar_kJ_per_mol": {"298 K": 246, "500 K": 204, "700 K": 163}, "D3(BJ)_dispersion's_part_of_PBE0's_value_kJ_per_mol": 24.8}, "the_broken_bond_in_PBE0-D3(BJ)": {"ligand": "NMe2", "distances_Å": {"Sc–N": 2.038}, "bond_order": 0.89, "relaxed_force_constant_N_per_m": 220, "ligand's_intrinsic_charge_e": -0.39, "ligand's_Bader_charge_e": -0.63, "electronic_energy_to_part_the_unrelaxed_fragments_kJ_per_mol": 345, "their_relaxation_afterwards_kJ_per_mol": {"the rest": -26, "the ligand": -4}}, "ceilings_on_the_rate": {"method": "A rough ceiling, as no path was searched: the equilibrium constant, times the rate at which the two products would rejoin if every collision of hard spheres 5 Å across did so, and at most kT/h. A barrier to rejoining, a change of spin or the need to line up makes the real rate lower, perhaps by powers of ten. It's the forward rate alone, in the high-pressure limit, so a small molecule at a reactor's pressure can be far slower, and a surface far faster. The rates aren't checked against measurements, and an error of 10 kJ/mol changes one 8-fold at 300 °C. The methods share their entropies, whose error can be tenfold too, and isn't in the spread.", "200 °C": {"log10_of_the_rate_per_s": {"ωB97M-V": -13.3, "PBE0-D3(BJ)": -12.1, "r²SCAN-D4": -12.3, "ωB97M(2)": -15.7, "CCSD(T)": -16.3}, "spread_across_methods_in_powers_of_ten": 4.3, "in_ωB97M-V": {"set_by": "the products' parting", "ΔH_kJ_per_mol": 310, "log10_of_the_prefactor_of_exp(−ΔH/RT)_per_s": 20.9}}, "300 °C": {"log10_of_the_rate_per_s": {"ωB97M-V": -7.4, "PBE0-D3(BJ)": -6.4, "r²SCAN-D4": -6.6, "ωB97M(2)": -9.4, "CCSD(T)": -9.9}, "spread_across_methods_in_powers_of_ten": 3.5, "in_ωB97M-V": {"set_by": "the products' parting", "ΔH_kJ_per_mol": 309, "log10_of_the_prefactor_of_exp(−ΔH/RT)_per_s": 20.8}}, "400 °C": {"log10_of_the_rate_per_s": {"ωB97M-V": -3.3, "PBE0-D3(BJ)": -2.5, "r²SCAN-D4": -2.7, "ωB97M(2)": -5.0, "CCSD(T)": -5.5}, "spread_across_methods_in_powers_of_ten": 3.0, "in_ωB97M-V": {"set_by": "the products' parting", "ΔH_kJ_per_mol": 309, "log10_of_the_prefactor_of_exp(−ΔH/RT)_per_s": 20.6}}}, "species": [{"species": "ScCp2(NMe2)", "name": "bis(cyclopentadienyl)(dimethylamido)scandium", "formula": "C12H16NSc", "spin": "singlet", "starts_relaxed": {"by the learned potential": 32, "by DFT, until clearly higher": 1}, "in_PBE0-D3(BJ)": {"bonds_to_the_centre": [{"ligand": "Cp", "count": 2, "binds": "by 5 of its 5 possible donor atoms", "distances_Å": {"Sc–C": [2.473, 2.481, 2.482, 2.488, 2.505]}, "sum_of_those_bonds'_orders": 0.98, "ligand's_intrinsic_charge_e": -0.45}, {"ligand": "NMe2", "count": 1, "distances_Å": {"Sc–N": 2.038}, "bond_order": 0.89, "relaxed_force_constant_N_per_m": 220, "ligand's_intrinsic_charge_e": -0.39}], "angles_degrees": {"Cp–Sc–Cp": [132], "Cp–Sc–N": [114]}, "centre's_charge_e": {"intrinsic": 1.3, "Bader": 1.86}, "dipole_moment_D": 0.56, "highest_filled_level_eV": -5.54, "orbital_gap_eV": 4.33, "zero_point_energy_kJ_per_mol": 658.1, "entropy_at_298_K_J_per_mol_K": 484, "strongest_harmonic_infrared_bands_[cm⁻¹,km/mol]": [[803, 298], [812, 94], [996, 144], [2950, 334], [2973, 112]], "atoms_Å": "Sc 0.000 0.000 0.000; C -1.996 1.142 0.950; C -0.908 1.552 1.744; C -0.033 2.299 0.933; C -0.597 2.373 -0.361; C -1.811 1.661 -0.349; H -2.835 0.546 1.281; H -0.759 1.311 2.785; H 0.895 2.752 1.248; H -0.170 2.893 -1.206; H -2.474 1.514 -1.186; C 2.256 -0.646 0.827; C 1.770 -1.738 0.077; C 0.653 -2.264 0.753; C 0.451 -1.499 1.925; C 1.452 -0.512 1.976; H 3.107 -0.031 0.572; H 2.174 -2.089 -0.859; H 0.056 -3.108 0.441; H -0.324 -1.657 2.661; H 1.569 0.235 2.744; C -0.130 -1.869 -2.500; N -0.284 -0.544 -1.943; C -0.678 0.320 -3.032; H 0.105 -2.613 -1.742; H 0.664 -1.904 -3.264; H -1.054 -2.198 -3.000; H 0.054 0.281 -3.853; H -0.761 1.361 -2.727; H -1.645 0.019 -3.467"}}, {"species": "ScCp2", "name": "bis(cyclopentadienyl)scandium", "formula": "C10H10Sc", "spin": "doublet", "⟨S²⟩_in_ωB97M-V": 0.751, "starts_relaxed": {"by the learned potential": 32, "by DFT, until clearly higher": 2}, "in_PBE0-D3(BJ)": {"bonds_to_the_centre": [{"ligand": "Cp", "count": 2, "binds": "by 5 of its 5 possible donor atoms", "distances_Å": {"Sc–C": [2.399, 2.401, 2.453, 2.457, 2.49]}, "sum_of_those_bonds'_orders": 1.05, "ligand's_intrinsic_charge_e": -0.58}], "angles_degrees": {"Cp–Sc–Cp": [179]}, "centre's_charge_e": {"intrinsic": 1.16, "Bader": 1.52}, "centre's_intrinsic_spin_population": 0.86, "dipole_moment_D": 0.36, "highest_filled_level_eV": -3.63, "orbital_gap_eV": 2.68, "zero_point_energy_kJ_per_mol": 435.0, "entropy_at_298_K_J_per_mol_K": 422, "strongest_harmonic_infrared_bands_[cm⁻¹,km/mol]": [[394, 21], [748, 80], [790, 176], [1004, 65], [1029, 53]], "atoms_Å": "Sc 0.000 0.000 0.000; C -1.691 0.811 1.496; C -2.271 -0.244 0.739; C -1.635 -1.451 1.122; C -0.672 -1.145 2.106; C -0.701 0.245 2.338; H -1.988 1.849 1.474; H -3.087 -0.151 0.038; H -1.858 -2.436 0.740; H -0.018 -1.855 2.593; H -0.088 0.781 3.047; C 0.988 1.532 -1.558; C 2.082 0.999 -0.831; C 2.183 -0.373 -1.136; C 1.160 -0.701 -2.049; C 0.415 0.475 -2.316; H 0.682 2.568 -1.576; H 2.735 1.550 -0.170; H 2.915 -1.058 -0.733; H 0.986 -1.676 -2.480; H -0.405 0.562 -3.012"}}, {"species": "NMe2", "name": "dimethylaminyl radical", "formula": "C2H6N", "smiles": "C[N]C", "spin": "doublet", "⟨S²⟩_in_ωB97M-V": 0.754}], "notes_on_the_results": {"doubts": ["ωB97M-V's reaction energy is 27 kJ/mol below CCSD(T)'s 354 (both electronic), so the main value is unsure."]}, "run_times": ["search over shapes, conformers and spins, with the learned potential OrbMol-v2, 3 runs (9 to 30 atoms): 11 to 240 s each on 4 vCPUs (AMD EPYC).", "PBE0-D3(BJ) relaxations and vibrations, in the DFT code (30 atoms): 261 s on 16 vCPUs (AMD EPYC).", "single points in four functionals, with PBE0's charges and bond orders, in the DFT code (30 atoms): 143 s on 16 vCPUs (AMD EPYC).", "PBE0-D3(BJ) relaxations and vibrations, in the DFT code (21 atoms): 555 s on 8 vCPUs (AMD EPYC).", "single points in four functionals, with PBE0's charges and bond orders, in the DFT code (21 atoms): 391 s on 8 vCPUs (AMD EPYC).", "PBE0-D3(BJ) relaxations and vibrations, in the DFT code (9 atoms): 16 s on 4 vCPUs (AMD EPYC).", "single points in four functionals, with PBE0's charges and bond orders, in the DFT code (9 atoms): 31 s on 4 vCPUs (AMD EPYC).", "CCSD(T) in a triple-zeta basis, and MP2 in a quadruple-zeta one, in the DFT code, 2 runs (21 to 30 atoms): 78 to 139 s each on one H200.", "CCSD(T) in a triple-zeta basis, and MP2 in a quadruple-zeta one, in the DFT code (9 atoms): 28 s on 8 vCPUs (AMD EPYC).", "PBE0-D3(BJ) single points of the two unrelaxed fragments, in the DFT code (21 atoms): 38 s on 8 vCPUs (AMD EPYC)."]}